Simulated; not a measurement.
{"formula": "Y3Si6N11", "space_group": "P4bm", "property": "Seebeck coefficient against doping and temperature", "of": {"carriers": "holes"}, "method": {"name": "Boltzmann equation at a constant relaxation time, on HSE06's bands with spin–orbit coupling, as our own script fitted them to its levels and r²SCAN's", "program": "The DFT code and BoltzTraP2 26.3.1", "known_error": "In our only tests with gaps over 1 eV in r²SCAN, on three oxides and TiCoSb, whose gaps reach 2.2 eV, it fell short of all 14 measured coefficients, typically by a third. Our checks add no k-points between the lines that a note describes, so a value can occasionally be off by several times what they show, above all where many bands cross near an edge, as in a supercell."}, "notes": ["Each mass is that of one parabolic band with as many holes and the same conductivity or Seebeck coefficient.", "The values without an axis are for grains of all orientations side by side.", "While one sign of carrier conducts, the coefficient depends on how the relaxation time changes with energy, and not on its length. The second set of values has scattering in proportion to the density of states, which in doped crystals missed measurements by more, nearly always falling short, and sometimes had the wrong sign.", "The highest power factor is sought among the dopings of 10¹⁷ to 10²¹ per cm³ that give the coefficient the carriers' own sign, and leave the Fermi level within 0.5 eV of the gap.", "Doping only moves the Fermi level in the static crystal's bands, which is crude at 10²¹ per cm³. Phonon drag and polarons are left out, and whether the crystal can be so doped or so heated isn't calculated.", "The remaining notes are on the crystal's structure and ground state.", "The gap in r²SCAN is typically 20 to 30% too narrow, by our tests."], "structure": {"cell": {"a": 9.9, "c": 4.85}, "sites": [["Y", "2a", 0, 0, 0], ["Y", "4c", 0.1826, 0.6826, 0.0128], ["Si", "4c", 0.3809, 0.8809, 0.07], ["Si", "8d", 0.0798, 0.2083, 0.5579], ["N", "2b", 0.5, 0, 0.1012], ["N", "4c", 0.3476, 0.8476, 0.7218], ["N", "8d", 0.0791, 0.2235, 0.2036], ["N", "8d", 0.0793, 0.8189, 0.6799]], "relaxed_in": "r²SCAN", "starting_structure": "a calculated one from the Materials Project"}, "values": {"net_doping_per_cm3": [1e+18, 1e+19, 1e+20, 1e+21], "seebeck_coefficient_microvolt_per_K": {"300 K": [566, 369, 184, 52], "600 K": [655, 457, 262, 85], "900 K": [695, 497, 300, 108]}, "seebeck_coefficient_with_scattering_by_density_of_states_microvolt_per_K": {"300 K": [514, 317, 135, 31], "600 K": [602, 404, 212, 60], "900 K": [652, 454, 258, 81]}, "seebeck_coefficient_by_axis_microvolt_per_K": {"a": {"300 K": [559, 362, 176, 22], "600 K": [632, 434, 237, 44], "900 K": [666, 468, 270, 73]}, "c": {"300 K": [571, 374, 188, 63], "600 K": [666, 468, 274, 99], "900 K": [708, 509, 312, 118]}}, "conductivity_over_relaxation_time_1e18_per_ohm_m_s": {"300 K": [0.018, 0.18, 1.8, 15], "600 K": [0.016, 0.16, 1.6, 13], "900 K": [0.014, 0.14, 1.4, 12]}, "conductivity_over_relaxation_time_by_axis_1e18_per_ohm_m_s": {"a": {"300 K": [0.01, 0.1, 0.99, 6.1], "600 K": [0.0082, 0.082, 0.79, 4.9], "900 K": [0.0063, 0.063, 0.6, 4.0]}, "c": {"300 K": [0.034, 0.34, 3.4, 32], "600 K": [0.033, 0.33, 3.2, 30], "900 K": [0.03, 0.3, 3.0, 27]}}, "fermi_level_below_the_valence_band_top_eV": {"300 K": [-0.11, -0.04, 0.03, 0.18], "600 K": [-0.27, -0.15, -0.02, 0.17], "900 K": [-0.46, -0.28, -0.09, 0.14]}, "conductivity_mass_in_electron_masses": {"300 K": [1.5, 1.5, 1.6, 1.9], "600 K": [1.7, 1.7, 1.8, 2.1], "900 K": [2.0, 2.0, 2.0, 2.4]}, "seebeck_mass_in_electron_masses": {"300 K": [1.8, 1.8, 1.8, 1.7], "600 K": [1.7, 1.7, 1.7, 1.5], "900 K": [1.6, 1.6, 1.6, 1.3]}, "highest_power_factor_over_relaxation_time_1e10_W_per_m_K2_s": {"300 K": 6.5, "600 K": 14, "900 K": 18}, "doping_at_that_power_factor_per_cm3": {"300 K": 2e+20, "600 K": 3e+20, "900 K": 4e+20}, "seebeck_coefficient_at_that_power_factor_microvolt_per_K": {"300 K": 129, "600 K": 164, "900 K": 181}, "gap_of_these_bands_eV": 4.31}, "ground_state": {"method": "r²SCAN", "program": "dft", "energy_above_hull_meV_per_atom": 0, "magnetic_order": "none"}, "notes_on_the_results": {"notes": ["The bands are r²SCAN's, corrected by a fit to HSE06's own levels at 35 k-points. Near the edges the fit misses a point that is left out of it by about 5 meV, on average.", "The bands have a gap of 4.31 eV, against a gap of 3.50 eV in r²SCAN with spin–orbit coupling.", "Within 0.3 eV of their top, the valence bands have maxima at Z (one valley) and at R (2 valleys, in one spin–orbit branch, 0.14 eV lower). Valleys with a barrier of under 15 meV between them count as one. Where the coupling parts the spins, a valley that is named for a point may lie beside it. Where two bands cross, the interpolation can make the crossing look like a valley.", "The sums count the calculated bands' states within 1.2 eV of the band edges, with BoltzTraP2's limit on the Fermi function's argument (fd._FD_XMAX) set to 60. For the second set, our script finds the mean squared velocity at each energy in bins of 0.005 meV, on up to eight randomly shifted k-meshes.", "BoltzTraP2 interpolated the bands from 323 k-points that symmetry leaves distinct, and misses further points near the edges by about 2 meV. The crystal's lattice planes lie up to 9.9 Å apart, so each k-point near a band edge was put on a line of 16 across the zone, at right angles to those planes. As a check, the sums were repeated with lines of half as many, with other random shifts. That changes the given tables of Seebeck coefficients and conductivities by 2% or less, with a coefficient's size taken as at least 86 μV/K and at most 500."]}, "run_times": {"this_property": ["r²SCAN+SOC single point with band energies, 5 runs (40 atoms, 24 k-points): from 28 s (bands at 5 k-points) to 86 s (bands at 39 k-points) on 16 vCPUs (AMD EPYC), summing to 4.8 min.", "Gaussian-process model of a hybrid's correction to the bands, 3 runs: 1 to 2 s each on 4 vCPUs (AMD EPYC), summing to 5 s.", "HSE06+SOC single point with band energies, 4 runs (40 atoms, 8 k-points, light settings): from 2.3 min (bands at 6 k-points) to 3.3 min (bands at 9 k-points) on 32 vCPUs (AMD EPYC), summing to 12 min.", "r²SCAN+SOC single point with band energies, 4 runs (40 atoms, 24 k-points, bands at 66 k-points): 2.5 to 8.4 min each on 16 vCPUs (Intel Xeon), summing to 17 min.", "BoltzTraP2, band interpolation and Boltzmann transport, 2 runs (40 atoms, 38 bands): 35 s (323 irreducible k-points) and 37 s (150 irreducible k-points) on 4 vCPUs (AMD EPYC).", "BoltzTraP2, band interpolation and search for valleys (40 atoms, 38 bands, 65 irreducible k-points): 3 s on 4 vCPUs (AMD EPYC).", "Together these used 12 vCPU-hours."]}}